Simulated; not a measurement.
{"fragment": "Hf(cyclo[CCHCHCHCH])CpCl", "formula": "HfC10H9Cl", "abbreviations": {"Cp": "cyclopentadienyl, C5H5"}, "face": "HfN(100)", "about": "Part of a network of reactions for the thermal atomic layer deposition of HfN on itself. The slab was cut from the crystal at rev-vdW-DF2's lattice (a = 4.529 Å), and is 6.9 Å thick, with its lowest 50% of atoms held and Hf and N outermost. In rev-vdW-DF2 it had the lowest surface energy of 6 endings with the film's own formula, of 6 low-index faces that aren't polar, each in its smallest cell. In rev-vdW-DF2's tests of this slab with Cl, CO and an adatom, a finer k-mesh than the energies' moved an energy of adsorption by up to 0.02 eV (1.1%), a wider cell (where the site was the same) by 0.01 eV (0.6%), and more held layers by 0.07 eV (3.0%), where the percentages are of those energies' mean size. Its low work function can bring the program's warning of density in the vacuum, but 7.5 Å more vacuum moved the energies of NH₃, NH₂ and Br by at most 0.001 eV (0.1% of their binding). Vibrations are taken on a rigid slab, so by the reduced mass the stretch of a bond to one of its N, other than H's, can be a quarter or more too low.", "method": "Plane-wave PAW DFT. rev-vdW-DF2 made the structures and vibrations, from starts that learned potentials proposed, and r²SCAN+rVV10, optB88-vdW and RPBE are single points on those structures. optB88-vdW is close kin to rev-vdW-DF2, so their agreement shows little, and RPBE has no dispersion, so it binds large fragments too weakly. A star marks what is adsorbed. Each fragment is alone in its cell on a clean face, where a film that grows is crowded and rough. Energies are electronic, with no zero-point energy unless they say so. The slab is Hf60N60, with its lowest 60 atoms held, in a cell of 1.54 nm² by 25 Å, with a dipole correction. Its k-mesh is 2×2 shifted for structures and 3×3 shifted for energies, which are extrapolated from a Gaussian smearing of 0.2 eV. Each energy had a search for lower electronic states. rev-vdW-DF2's also tested for a magnet, and the other methods have spin only where it found one. Free molecules and solids were relaxed in rev-vdW-DF2 too, in cells and meshes of their own, and each method has one cutoff for them and the slab. Atoms count as bonded within 1.22 times the sum of their covalent radii plus 0.1 Å, and hollows of different stacking aren't told apart. Wavenumbers are with the slab held still, so by the reduced mass the stretch of a bond to one of its atoms is too low, by up to about half where that atom is much the lighter.", "search": "The learned potential PET-MAD relaxed 112 starts, which were made by docking it at random sites. It then tried 96 changes to the lowest. Another learned potential relaxed 144 more starts. DFT relaxed 4 of the proposed structures.", "known_errors": ["Against 9 binding energies of H, O and small molecules on Ru, Rh and Ir, derived from measurements, the mean absolute error was 0.33 eV (29% of the mean size) in rev-vdW-DF2, 0.49 (43%) in r²SCAN+rVV10, 0.33 (29%) in optB88-vdW and 0.29 (25%) in RPBE. In rev-vdW-DF2, all of them were too strong. RPBE's error is mostly that of NH₃ and two alkanes, which it binds too weakly or not at all. In rev-vdW-DF2, 7 differences between them of over 0.2 eV (0.61 on average) were 25% off, and 100% had the right sign. So rev-vdW-DF2 missed our pass mark (0.2 eV and 25%, with differences under 50% off and 85% right in sign). Trends between faces are barely tested. No measured case had a halogen, a precursor or a large ligand, or was on Mo or a compound.", "In all 26 whole reactions that were checked against tabulated enthalpies (of metal halides, carbonyls and RuO₄), all four methods put the way from the gaseous precursor to the film too far uphill, by a mean 1.6 to 1.9 eV a molecule (47% to 57% of the mean size). Their spread doesn't show this error, and how it's shared among the steps is unknown.", "A random 75 early fragments were searched again, about three times as hard and from another seed. In rev-vdW-DF2 that found a state over 0.1 eV lower (3% of a mean formation energy) in 6 of them, by at most 0.8 eV. The larger ones among them had had about 50 to 65 starts on PET-MAD, where later ones have 112."], "first_starts_that_became_something_else_on_PET-MAD": {"Hf([CH]1[CH][CH][C]([CH]2[CH][CH][CH][CH]2)[CH]1)Cl*": 4}, "formation_energy_eV": {"reaction": "Hf(solid) + 10 CH4(g) + HCl(g) → Hf(cyclo[CCHCHCHCH])CpCl* + 16 H2(g)", "rev-vdW-DF2": 5.91, "r²SCAN+rVV10": 6.6, "optB88-vdW": 5.52, "RPBE": 9.41, "range": "3.89 eV, 57% of their mean size (1.08 eV without RPBE)", "signs": "agree"}, "in_rev-vdW-DF2": {"bonded": "Hf to 4 Hf and 1 N; C to 1 Hf (×2); Cl to 1 Hf", "bonds_to_the_slab_Å": {"Hf1–N(s)": [2.24], "Hf1–Hf(s)": [3.04, 3.21, 3.24, 3.44], "C12–Hf(s)": [2.34], "C13–Hf(s)": [2.87], "Cl21–Hf(s)": [2.62]}, "own_bonds_Å": {"Hf1–C2": 2.45, "Hf1–C4": 2.5, "C2–C4": 1.42, "Hf1–C6": 2.52, "C4–C6": 1.42, "Hf1–C8": 2.47, "C6–C8": 1.41, "Hf1–C10": 2.42, "C2–C10": 1.45, "C8–C10": 1.44, "Hf1–C12": 2.31, "C12–C13": 1.46, "C13–C15": 1.42, "C15–C17": 1.42, "C12–C19": 1.46, "C17–C19": 1.42, "Hf1–Cl21": 2.5}, "bader_charge_e": -0.94, "bader_charges_e": {"Hf1": 1.71, "C2": -0.21, "C4": -0.15, "C6": -0.13, "C8": -0.13, "C10": -0.29, "C12": -0.65, "C13": -0.18, "C15": -0.12, "C17": -0.12, "C19": -0.16, "Cl21": -0.72}, "work_function_eV": {"clean": 2.87, "with_it": 3.09}, "d_band_centre_of_the_bonded_atoms_when_clean_eV": 1.44, "largest_move_of_a_slab_atom_Å": 0.19, "wavenumbers_cm-1": "53 59 69 82 87 95 96 134 144 172 188 213 221 271 273 283 302 330 585 589 594 636 701 715 731 768 768 798 807 812 823 824 834 855 872 956 979 990 1014 1034 1037 1050 1084 1092 1107 1223 1242 1307 1319 1349 1384 1386 1397 1408 2984 3037 3071 3085 3100 3107 3129 3142 3157", "poses_and_their_eV_above_it_on_the_structures_mesh": [["Hf to 4 Hf and 1 N; C to 1 Hf (×2); Cl to 1 Hf", 0.0], ["Hf to 4 Hf and 1 N; C to 1 Hf (×2); H to 1 Hf; Cl to 1 Hf", 0.49], ["Hf to 1 Hf; C to 1 Hf; Cl to 1 Hf", 0.87]], "structure_Å": "Hf1 0.00 0.00 2.22; C2 0.93 -2.12 3.03; H3 1.71 -2.70 2.54; C4 1.09 -1.21 4.11; H5 2.04 -0.85 4.50; C6 -0.19 -0.84 4.59; H7 -0.40 -0.13 5.39; C8 -1.16 -1.50 3.80; H9 -2.24 -1.41 3.92; C10 -0.49 -2.29 2.81; H11 -0.96 -3.12 2.26; C12 -2.01 1.14 2.28; C13 -3.39 0.69 2.42; H14 -3.68 -0.36 2.47; C15 -4.23 1.77 2.75; H16 -5.29 1.70 3.01; C17 -3.44 2.95 2.78; H18 -3.78 3.94 3.09; C19 -2.11 2.58 2.49; H20 -1.25 3.24 2.57; Cl21 1.51 1.96 2.60; Hf(s) -1.73 1.08 -0.04; Hf(s) 1.43 1.86 -0.02; Hf(s) -0.93 -2.07 -0.05; Hf(s) 2.23 -1.29 -0.07; N(s) 0.25 -0.09 -0.01; Hf(s) -4.77 0.31 -0.06"}, "run_times": ["a search for a fragment's poses with the learned potential PET-MAD (141 atoms): 1,433 s on 16 vCPUs (AMD EPYC).", "relaxations with a learned potential, and not DFT (141 atoms): 48 s on one shared H100.", "rev-vdW-DF2 relaxation of a slab, 5 runs (120 to 141 atoms): 125 to 3,020 s each on 16 vCPUs (AMD EPYC, Intel Xeon).", "a run of the DFT code that needed more memory, 2 runs (120 to 141 atoms): 377 to 1,107 s each on 16 vCPUs (Intel Xeon).", "rev-vdW-DF2 single point on a slab, with a search for lower electronic states, 2 runs (120 to 141 atoms): 604 to 928 s each on 32 vCPUs (AMD EPYC).", "r²SCAN+rVV10 single point on a slab, with a search for lower electronic states, 2 runs (120 to 141 atoms): 565 to 899 s each on 16 vCPUs (AMD EPYC, Intel Xeon).", "optB88-vdW single point on a slab, with a search for lower electronic states, 2 runs (120 to 141 atoms): 219 to 245 s each on 16 vCPUs (AMD EPYC).", "RPBE single point on a slab, with a search for lower electronic states, 2 runs (120 to 141 atoms): 162 to 272 s each on 16 vCPUs (AMD EPYC, Intel Xeon).", "rev-vdW-DF2 single point on a slab, with a search for lower electronic states (120 atoms): 70 s on 16 vCPUs (AMD EPYC).", "rev-vdW-DF2 force constants of an adsorbate by finite differences in the DFT code, 4 runs (141 atoms): 1,347 to 2,250 s each on 16 vCPUs (AMD EPYC)."]}